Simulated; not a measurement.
{"formula": "Ni0.667Mg0.333Ta2O6", "space_group": "P4_2/mnm", "property": "random alloy", "of": {"alloy": "Ni1-xMgxTa2O6", "x": 0.333}, "method": {"name": "r²SCAN+U (U = 2.4 eV on Ni) on a special quasirandom cell of 108 atoms, at 0 K and without the entropy of mixing; the gap is HSE06's without spin–orbit coupling, from that cell's highest filled level to its lowest empty one", "program": "The DFT code, and icet 4.0 for the arrangement", "known_error": "In our tests on 44 magnetic insulators of 3d metals, HSE06 missed the measured gap, mostly an edge of absorption, by 0.7 eV on average, and was usually too wide."}, "notes": ["The gap is that of one small arrangement, whose outermost levels may lie on a few atoms, so it can differ in a larger cell.", "In our tests two codes' mixing energies differed by up to 1.3 meV per atom, which here would be 0.05 eV in the interaction parameter.", "r²SCAN+U can choose the wrong magnetic order for an end member, or give one to a crystal that really has none.", "The cell holds only 4 Mg atoms, so it is a rough stand-in for a random alloy.", "The distances are means over each shared site's 6 nearest atoms.", "The formation energy is relative to hcp Mg, Ni's fitted energy, bcc Ta and O₂'s fitted energy."], "structure": {"cell": {"a": 4.728, "c": 9.14}, "sites": [[{"Ni": 0.667, "Mg": 0.333}, "2a", 0, 0, 0], ["Ta", "4e", 0, 0, 0.3317], ["O", "4f", 0.3101, 0.3101, 0], ["O", "8j", 0.2973, 0.2973, 0.3251]], "relaxed_in": "r²SCAN+U", "starting_structure": "one between the relaxed NiTa2O6 and MgTa2O6, both begun in the structure of NiTa2O6, which is a measured one from the Crystallography Open Database"}, "values": {"band_gap_eV": 4.43, "mixing_energy_meV_per_atom": 0.0, "interaction_parameter_eV_per_shared_site": -0.001, "formation_energy_eV_per_atom": -2.941, "net_spin_moment_μB_per_atom": 0.0, "mean_sizes_of_spin_moments_in_atomic_spheres_μB": {"Ni": 1.71}, "density_g_per_cm3": 8.21, "volume_Å3_per_atom": 11.35, "volume_above_vegards_law_percent": 0.0, "mean_nearest_neighbour_distances_Å": {"Ni–O": 2.09, "Mg–O": 2.09}}, "ground_state": {"method": "r²SCAN+U", "program": "dft", "energy_above_hull_meV_per_atom": 2}, "notes_on_the_results": {"notes": ["The cell's spins were started in the antiferromagnetic order that was found for NiTa2O6. No other start was tried, so a lower state may exist, and a real alloy's spins may be disordered. The mixing energy is taken from each end member's own lowest state, which for MgTa2O6 has no moments.", "The structure is the supercell's average, in NiTa2O6's symmetry, and the atoms lie up to 0.03 Å from its sites. A learned potential took the relaxation's first steps, and DFT finished it.", "The MgTa₂O₆ on the hull lies 6 meV per atom below a measured form, which is in space group P4_2/mnm (COD 2002433)."]}, "run_times": {"this_property": ["r²SCAN+U single point, 9 runs: from 7 s (18 atoms, 75 k-points, light settings) to 1.9 min (18 atoms, 192 k-points, spin-polarised) on 4 vCPUs, summing to 4.7 min.", "r²SCAN+U single point (36 atoms, 32 k-points, spin-polarised, light settings): 9 s on 16 vCPUs (AMD EPYC).", "r²SCAN+U single point (36 atoms, 96 k-points, spin-polarised): 4 s on one H100 GPU.", "r²SCAN+U relaxation (18 atoms, 75 k-points, spin-polarised, 5 steps): 24 s on 4 vCPUs (Intel Xeon Platinum 8259CL).", "r²SCAN+U single point with band energies, 2 runs (36 atoms, 96 k-points, spin-polarised): 5 s (bands at 15 k-points) and 6 s (bands at 54 k-points) on one H100 GPU.", "r²SCAN+U single point with band energies (36 atoms, 24 k-points, bands at 13 k-points, spin-polarised): 29 s on 16 vCPUs (AMD EPYC).", "r²SCAN+U+SOC single point with band energies (36 atoms, 24 k-points, bands at 13 k-points): 19 s on one H100 GPU.", "The learned potential PET-MAD, first guess at the structure, which DFT may not use (18 atoms): 14 s on 4 vCPUs (AMD EPYC).", "r²SCAN single point, 2 runs (18 atoms): 10 s (75 k-points, spin-polarised) and 14 s (192 k-points) on 4 vCPUs (AMD EPYC).", "r²SCAN relaxation (18 atoms, 75 k-points, 6 steps): 13 s on 4 vCPUs (AMD EPYC).", "r²SCAN single point with band energies (18 atoms, 192 k-points, bands at 59 k-points): 8 s on 16 vCPUs (AMD EPYC).", "r²SCAN single point with band energies, 2 runs (18 atoms, 192 k-points): 12 s (bands at 10 k-points) and 12 s (bands at 7 k-points) on 4 vCPUs (AMD EPYC).", "The learned potential PET-OMat, relaxations of the shaken end members, with the choice of their supercell (108 atoms): 64 s on 4 vCPUs (AMD EPYC).", "icet and the learned potential PET-OMat, search for a special quasirandom structure, and its relaxation to start DFT from (108 atoms): 53 s on 4 vCPUs (AMD EPYC).", "r²SCAN+U relaxation (108 atoms, 12 k-points, spin-polarised, 5 steps): 3.6 min on 16 vCPUs (AMD EPYC).", "r²SCAN+U single point (108 atoms, 45 k-points, spin-polarised): 7.0 min on 16 vCPUs (AMD EPYC).", "r²SCAN+U single point with band energies, 2 runs (108 atoms, 45 k-points, spin-polarised): 12 min (bands at 53 k-points) and 12 min (bands at 44 k-points) on 16 vCPUs (AMD EPYC).", "HSE06 single point with band energies (108 atoms, 8 k-points, bands at 2 k-points, spin-polarised): 7.1 min on 32 vCPUs (AMD EPYC).", "Together these used 14 vCPU-hours and 34 s of an H100.", "Of these, the runs added for a random alloy's supercell (methods run: r²SCAN+U, a learned potential, r²SCAN, HSE06) used 14 vCPU-hours and 15 s of an H100.", "A calculation may also rest on runs that weren't added for it.", "Its runs, timed or not, include those on its pure end members."]}}